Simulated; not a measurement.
{"formula": "Li2MoO4", "space_group": "R-3", "property": "sound speeds, the Debye temperature, and rough estimates of the thermal conductivity", "method": {"name": "Christoffel's equation for sound, starting from the crystal as relaxed in vdW-DF3-opt2", "program": "VASP 6.6.1", "run_in": "vdW-DF3-opt2", "by_quantity": ["Debye temperature, longitudinal speed of sound, transverse speed of sound: vdW-DF3-opt2, from the elastic constants"], "in_general": "The elastic constants, from strained cells in the ground state's own method, give the speeds and the Debye temperature. Cahill's model gives the conductivity of a glass, and Slack's formula a rough one for the crystal, with no scattering calculated and the anharmonicity guessed from Poisson's ratio. In our test on 51 measured crystals, with r²SCAN's elastic constants, Slack's was typically off by a factor of 2.6, either way. The ground state's own program gives the stresses. Our own scripts fit the elastic constants to them, and apply the published formulas."}, "caution": "Some of these results are doubtful; see the notes after them.", "structure": {"cell": {"a": 14.334, "c": 9.567}, "sites": [["Li", "18f", 0.0191, 0.2114, 0.4142], ["Li", "18f", 0.023, 0.2138, 0.0846], ["Mo", "18f", 0.0192, 0.2147, 0.7494], ["O", "18f", 0.0012, 0.3284, 0.7484], ["O", "18f", 0.0876, 0.2135, 0.5949], ["O", "18f", 0.0895, 0.2148, 0.9033], ["O", "18f", 0.098, 0.2089, 0.2498]], "relaxed_in": "vdW-DF3-opt2", "starting_structure": "a measured one from the Crystallography Open Database"}, "values": {"longitudinal_sound_speed_of_a_polycrystal_in_km/s": 4.75, "shear_sound_speed_of_a_polycrystal_in_km/s": 2.37, "Debye_mean_of_the_sound_speeds_in_km/s": 2.62, "highest_sound_speed_in_any_direction_in_km/s": 5.45, "lowest_sound_speed_in_any_direction_in_km/s": 2.1, "acoustic_impedance_of_a_polycrystal_in_MRayl": 14.5, "Debye_temperature_from_the_elastic_constants_in_K": 328, "least_lattice_thermal_conductivity_at_300_K_by_Cahill's_model_in_W/(m_K)": 0.84, "lattice_thermal_conductivity_at_300_K_by_Slack's_formula_in_W/(m_K)": 0.4}, "notes_on_the_results": {"notes": ["Sound, from the elastic constants by VASP's vdW-DF3-opt2: in a polycrystal 4.75 km/s lengthwise and 2.37 in shear, from a bulk modulus of 46.0 GPa, a shear modulus of 17.1 GPa and a density of 3.05 g/cm³. Its acoustic impedance is 14.5 MRayl.", "The three waves' speeds in km/s are 4.69, 2.30 and 2.10 along a; 5.45, 2.30 and 2.30 along c. Over all directions they range from 2.10 to 5.45.", "Debye temperature: 328 K, from a mean speed of 2.62 km/s, which is over the single crystal's directions and weights the slowest waves most.", "Cahill's model gives 0.84 W/(m K) at 300 K for the conductivity that its lattice would have as a glass, which is roughly the least that it could have.", "Slack's formula gives 0.43 W/(m K) at 300 K, for 42 atoms in the primitive cell and a Grüneisen parameter of 2.01, which is only guessed from Poisson's ratio, 0.33. No scattering of phonons was calculated. That is under the value for a glass, so one of the two estimates has failed here."]}, "run_times": {"this_calculation": ["The learned potential PET-OMat, finite-difference Hessian to precondition DFT's relaxation, 5 runs (42 atoms): 12 to 23 s each on 4 vCPUs (AMD EPYC), summing to 1.7 min.", "VASP, vdW-DF3-opt2 relaxation in a fixed cell for the elastic constants, 5 runs (42 atoms, 32 k-points): from 6.8 min (2 steps) to 38 min (4 steps) on 32 vCPUs, summing to 1.8 h.", "Together these used 58 vCPU-hours."]}}